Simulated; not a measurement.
{"formula": "NaZr2(AsO4)3", "space_group": "R-3c", "property": "effective masses", "method": {"name": "r²SCAN without spin–orbit coupling or phonons, as the bare bands' conductivity masses, averaged over each edge's carriers at 300 K", "program": "The DFT code and BoltzTraP2 26.3.1", "known_error": "In our tests against HSE06 with spin–orbit coupling, r²SCAN's mean masses were 8% off for the electrons of 12 semiconductors and 13% off for the holes of nine, which were mostly too light."}, "notes": ["A carrier's mass is the harmonic mean over directions.", "The distance to the next band is the least at one k-point, among the states within 0.1 eV of the edge.", "The remaining notes are on the crystal's structure and ground state.", "The gap in r²SCAN is typically 20 to 30% too narrow, by our tests."], "values": {"electron_mass_mₑ": 2.6, "electron_masses_by_direction_mₑ": {"in the ab plane": 3.0, "along c": 2.1}, "electron_density_of_states_mass_mₑ": 2.9, "effective_density_of_conduction_states_at_300_K_per_cm3": 1.2e+20, "conduction_bottom_at": "Γ", "distance_to_the_next_conduction_band_eV": 0.31, "hole_mass_mₑ": 2.4, "hole_masses_by_direction_mₑ": {"in the ab plane": 1.8, "along c": 7.0}, "hole_density_of_states_mass_mₑ": 2.7, "effective_density_of_valence_states_at_300_K_per_cm3": 1.1e+20, "valence_top_at": "Γ", "distance_to_the_next_valence_band_eV": 0.0}, "structure": {"cell": {"a": 9.212, "c": 23.024}, "sites": [["Na", "6b", 0, 0, 0], ["Zr", "12c", 0, 0, 0.1426], ["As", "18e", 0.2913, 0, 0.25], ["O", "36f", 0.0092, 0.1915, 0.1904], ["O", "36f", 0.0225, 0.1843, 0.917]], "relaxed_in": "r²SCAN", "starting_structure": "a measured one from the Crystallography Open Database"}, "ground_state": {"method": "r²SCAN", "program": "dft", "energy_above_hull_meV_per_atom": 0, "magnetic_order": "none"}, "run_times": {"this_property": ["r²SCAN single point with band energies, 5 runs (36 atoms, 16 k-points): from 12 s (bands at 16 k-points) to 83 s (bands at 320 k-points) on 16 vCPUs (AMD EPYC), summing to 3.6 min.", "BoltzTraP2, band interpolation and Boltzmann transport (36 atoms, 10 bands, 203 irreducible k-points): 4 s on 4 vCPUs (AMD EPYC).", "Together these used 58 vCPU-minutes."]}}